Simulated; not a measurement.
{"formula": "YAuZn3", "space_group": "Cmcm", "property": "relaxed structure and formation energy", "method": {"name": "r²SCAN", "program": "our DFT code", "known_error": "On alloys and other crystals with few anions or none in our tests, it missed measured formation enthalpies by 0.05 eV per atom and volumes by 1.5% on average. Its competing phases and elements may have used any of our builds. Put on one zero, their energies agreed within 0.13 meV per atom in nine of ten, but about one magnetic run in fifty ended in another state."}, "notes": ["The values with spin–orbit coupling rest on a further run, with no atom moved. All the others leave it out. In our tests on six compounds, our DFT code and VASP differed by 0.01 eV per atom on average in the coupling's effect on the formation energy.", "The hull is built from a list of measured and predicted phases of these elements, in the same method. Most of those were relaxed by a learned potential and then loosely by DFT, which in a few left the potential's cell as it was.", "In our tests the cohesive energies of 22 transition metals missed by 0.4 eV per atom on average, and a compound carries its elements' errors in proportion.", "The states at the Fermi level are averaged over about 0.1 eV.", "A label such as Zn1 counts that element's sites, in the structure's order.", "The formation energy is relative to hcp Y (ferromagnetic in r²SCAN, unlike the real metal; the moments lower that metal by about 40 meV per Y atom), fcc Au and hcp Zn.", "Our list of phases has no other structure of this formula, so none was compared."], "structure": {"cell": {"a": 5.677, "b": 11.495, "c": 5.687}, "sites": [["Y", "4c", 0, 0.2505, 0.25], ["Au", "4c", 0, 0.8521, 0.25], ["Zn", "4c", 0, 0.632, 0.25], ["Zn", "8e", 0.2498, 0, 0]], "relaxed_in": "r²SCAN", "before_relaxation": {"source": "a calculated one from the Alexandria database", "space_group": "Cmcm", "cell": {"a": 5.696, "b": 11.801, "c": 5.699}, "sites": [["Y", "4c", 0, 0.2494, 0.25], ["Au", "4c", 0, 0.8501, 0.25], ["Zn", "4c", 0, 0.6331, 0.25], ["Zn", "8e", 0.2487, 0, 0]]}}, "values": {"formation_energy_eV_per_atom": -0.479, "energy_above_hull_meV_per_atom": 32, "cohesive_energy_eV_per_atom": 2.87, "band_gap_eV": 0.0, "states_at_fermi_level_per_eV_per_atom": 0.43, "unenhanced_sommerfeld_coefficient_mJ_per_K2_per_mol_of_atoms": 1.0, "density_g_per_cm3": 8.63, "volume_Å3_per_atom": 18.56, "magnetic_order": "none", "formation_energy_with_spin_orbit_eV_per_atom": -0.495, "band_gap_with_spin_orbit_eV": 0.0, "states_at_fermi_level_with_spin_orbit_per_eV_per_atom": 0.43, "dimensions_of_bonding": 3, "is_polar": false, "nearest_neighbours_Å": {"Zn–Zn": 2.52, "Au–Zn": 2.53, "Y–Au": 3.07}, "neighbours": {"Y": "4 Au (2 at 3.07 and 2 at 3.08 Å) and 12 Zn (4 at 3.15, 4 at 3.50 and 4 at 3.51 Å)", "Au": "5 Zn (1 at 2.53 and 4 at 2.63 Å) and 4 Y (2 at 3.07 and 2 at 3.08 Å)", "Zn1": "4 Zn at 2.52 Å, 1 Au at 2.53 Å and 4 Y at 3.15 Å", "Zn2": "6 Zn (2 at 2.52 and 4 at 2.84 Å), 2 Au at 2.63 Å and 4 Y (2 at 3.50 and 2 at 3.51 Å)"}, "lowest_mixture_of_other_formulas": [{"formula": "Y3Au4Zn7", "space_group": "C2/m", "share_of_atoms": 0.487, "formation_energy_eV_per_atom": -0.577, "structure_is_from": "Alexandria"}, {"formula": "Y2Zn17", "space_group": "R-3m", "share_of_atoms": 0.33, "formation_energy_eV_per_atom": -0.283, "structure_is_from": "the Materials Project"}, {"formula": "YAuZn", "space_group": "Pnma", "share_of_atoms": 0.183, "formation_energy_eV_per_atom": -0.749, "structure_is_by_analogy": true}], "energy_above_that_mixture_meV_per_atom": 32}, "notes_on_the_results": {"notes": ["DFT reaches this structure both by itself and after a learned potential has taken the relaxation's first steps. No distortion of lower symmetry was looked for, except any that an order of spins or orbitals brings, so the crystal may be unstable against one.", "No lower state came from starting with parallel or opposed spins."]}, "run_times": {"relaxation_and_ground_state": ["The learned potential PET-MAD, first guess at the structure, which DFT may not use (10 atoms): 14 s on 4 vCPUs (AMD EPYC).", "Our DFT code, r²SCAN single point, 11 runs (10 atoms): from 10 s (162 k-points, light settings) to 29 s (560 k-points) on 4 vCPUs (AMD EPYC), summing to 2.9 min.", "Our DFT code, r²SCAN single point, 4 runs (20 atoms, spin-polarised, light settings): from 14 s (100 k-points) to 32 s (108 k-points) on 16 vCPUs (AMD EPYC), summing to 77 s.", "Our DFT code, r²SCAN relaxation, 2 runs (10 atoms): 16 s (200 k-points, 6 steps) and 18 s (216 k-points, 11 steps) on 16 vCPUs (AMD EPYC).", "Our DFT code, r²SCAN relaxation (10 atoms, 96 k-points, 5 steps): 16 s on 4 vCPUs (AMD EPYC).", "Our DFT code, r²SCAN single point with band energies (10 atoms, 300 k-points, bands at 207 k-points): 15 s on 16 vCPUs (AMD EPYC).", "Our DFT code, r²SCAN single point with density of states (10 atoms, 90 k-points, 720-point k-mesh for the density of states): 10 s on 16 vCPUs (AMD EPYC).", "Our DFT code, r²SCAN+SOC single point with density of states (10 atoms, 90 k-points, 720-point k-mesh for the density of states): 46 s on 16 vCPUs (AMD EPYC).", "Together these used 62 vCPU-minutes."]}}